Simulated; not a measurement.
{"formula": "Sc3Rh2Zn", "space_group": "P4/mmm", "property": "relaxed structure and formation energy", "method": {"name": "r²SCAN", "program": "dft", "known_error": "On alloys and other crystals with few anions or none in our tests, it missed measured formation enthalpies by 0.05 eV per atom and volumes by 1.5% on average. Its competing phases and elements may have used any of our builds. Put on one zero, their energies agreed within 0.13 meV per atom in nine of ten, but about one magnetic run in fifty ended in another state."}, "notes": ["A learned potential took the relaxation's first steps, and DFT finished it. No distortion of lower symmetry was looked for, except any that an order of spins or orbitals brings, so the crystal may be unstable against one.", "The hull is built from a list of measured and predicted phases of these elements, in the same method. Most of those were relaxed by a learned potential and then loosely by DFT, which in a few left the potential's cell as it was.", "In our tests the cohesive energies of 22 transition metals missed by 0.4 eV per atom on average, and a compound carries its elements' errors in proportion.", "The states at the Fermi level are averaged over about 0.1 eV.", "A label such as Sc1 counts that element's sites, in the structure's order.", "The formation energy is relative to hcp Sc (ferromagnetic in r²SCAN, unlike the real metal; the moments lower that metal by about 40 meV per Sc atom), fcc Rh and hcp Zn.", "Our list of phases has no other structure of this formula, so none was compared."], "structure": {"cell": {"a": 3.217, "c": 9.972}, "sites": [["Sc", "1a", 0, 0, 0], ["Sc", "2g", 0, 0, 0.3229], ["Rh", "2h", 0.5, 0.5, 0.1638], ["Zn", "1d", 0.5, 0.5, 0.5]], "relaxed_in": "r²SCAN", "before_relaxation": {"source": "a calculated one from the Alexandria database", "space_group": "P4/mmm", "cell": {"a": 3.238, "c": 10.022}, "sites": [["Sc", "1a", 0, 0, 0], ["Sc", "2g", 0, 0, 0.3223], ["Rh", "2h", 0.5, 0.5, 0.1643], ["Zn", "1d", 0.5, 0.5, 0.5]]}}, "values": {"formation_energy_eV_per_atom": -0.847, "energy_above_hull_meV_per_atom": 5, "cohesive_energy_eV_per_atom": 4.92, "band_gap_eV": 0.0, "states_at_fermi_level_per_eV_per_atom": 0.41, "unenhanced_sommerfeld_coefficient_mJ_per_K2_per_mol_of_atoms": 0.96, "density_g_per_cm3": 6.53, "volume_Å3_per_atom": 17.2, "magnetic_order": "none", "dimensions_of_bonding": 3, "is_polar": false, "nearest_neighbours_Å": {"Sc–Rh": 2.77, "Sc–Zn": 2.88}, "neighbours": {"Sc1": "8 Rh at 2.80 Å and 6 Sc at 3.22 Å", "Sc2": "4 Rh at 2.77 Å, 4 Zn at 2.88 Å and 6 Sc (5 at 3.22 and 1 at 3.53 Å)", "Rh": "8 Sc (4 at 2.77 and 4 at 2.80 Å) and 5 Rh (4 at 3.22 and 1 at 3.27 Å)", "Zn": "8 Sc at 2.88 Å and 4 Zn at 3.22 Å"}, "shortest_distances_of_other_pairs_Å": {"Rh–Zn": 3.35}, "lowest_mixture_of_other_formulas": [{"formula": "ScRh", "space_group": "Pm-3m", "share_of_atoms": 0.667, "formation_energy_eV_per_atom": -1.075, "structure_is_from": "the Materials Project"}, {"formula": "ScZn", "space_group": "Pm-3m", "share_of_atoms": 0.333, "formation_energy_eV_per_atom": -0.407, "structure_is_from": "the Materials Project"}], "energy_above_that_mixture_meV_per_atom": 5}, "notes_on_the_results": {"notes": ["No lower state came from starting with parallel or opposed spins."]}, "run_times": {"relaxation_and_ground_state": ["The learned potential PET-MAD, first guess at the structure, which DFT may not use (6 atoms): 9 s on 4 vCPUs (Intel Xeon).", "r²SCAN single point, 13 runs: from 11 s (6 atoms, 324 k-points, spin-polarised, light settings) to 39 s (12 atoms, 192 k-points, spin-polarised, light settings) on 4 vCPUs (Intel Xeon), summing to 4.5 min.", "r²SCAN relaxation (6 atoms, 384 k-points, 5 steps): 18 s on 4 vCPUs (Intel Xeon).", "r²SCAN single point with band energies (6 atoms, 432 k-points, bands at 211 k-points): 21 s on 4 vCPUs (Intel Xeon).", "Together these used 21 vCPU-minutes."]}}